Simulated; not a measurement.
{"formula": "C4H2N5NaO", "space_group": "P2_1/c", "property": "spin–orbit splittings at the band edges", "method": {"name": "r²SCAN with spin–orbit coupling", "program": "dft", "known_error": "In our tests on 11 semiconductors with no atom heavier than tellurium, r²SCAN's split-off energies were typically 5% under the measured ones (in Carrier and Wei, arXiv:cond-mat/0403409), while its gaps are usually too narrow, and its spin splittings have had only one test against measurement (Sakano et al., arXiv:1205.3005)."}, "notes": ["The bands, and so the gap, were made self-consistent with spin–orbit coupling, with no atom moved.", "The crystal has an inversion, which with time reversal keeps every level twofold, so no band's spins are split.", "Coordinates of k are in the reciprocal axes of the conventional cell.", "The remaining notes are on the crystal's structure and ground state.", "The gap in r²SCAN+rVV10 is typically 20 to 30% too narrow, by our tests."], "structure": {"cell": {"a": 3.569, "b": 20.327, "c": 9.602, "beta": 97.94}, "sites": [["Na", "4e", 0.1497, 0.1215, 0.1951], ["C", "4e", 0.0269, 0.1306, 0.7035], ["C", "4e", 0.0873, 0.1263, 0.5622], ["C", "4e", 0.111, 0.0853, 0.8133], ["C", "4e", 0.2661, 0.0219, 0.8105], ["O", "4e", 0.3789, 0.6935, 0.3482], ["N", "4e", 0.0094, 0.113, 0.9303], ["N", "4e", 0.1231, 0.684, 0.7416], ["N", "4e", 0.1298, 0.6718, 0.6069], ["N", "4e", 0.1416, 0.1224, 0.4466], ["N", "4e", 0.3911, 0.5304, 0.3057], ["H", "4e", 0.3025, 0.7365, 0.3074], ["H", "4e", 0.3457, 0.6978, 0.4472]], "relaxed_in": "r²SCAN+rVV10", "starting_structure": "a measured one from the Crystallography Open Database"}, "values": {"r²SCAN_gap_without_the_coupling_eV": 4.19, "r²SCAN_gap_with_the_coupling_eV": 4.19, "valence_top_at": "near k = (0.33, 0, 0.17)", "conduction_bottom_at": "zone-boundary point k = (0, 0, 0.5)", "valence_spin_splitting_meV": 0, "valence_spin_splitting_coefficient_α_eV_Å": 0, "conduction_spin_splitting_meV": 0, "conduction_spin_splitting_coefficient_α_eV_Å": 0}, "ground_state": {"method": "r²SCAN+rVV10", "program": "dft", "energy_above_hull_meV_per_atom": 321, "magnetic_order": "none"}, "notes_on_the_results": {"notes": ["Without the coupling, neither edge is a threefold level that lies clear of the other bands, so no split-off energy is given."]}, "run_times": {"this_property": ["r²SCAN single point, 2 runs (52 atoms): 9 s (16 k-points) and 42 s (60 k-points) on 16 vCPUs.", "r²SCAN single point with band energies, 2 runs (52 atoms, 16 k-points): 18 s (bands at 32 k-points) and 23 s (bands at 42 k-points) on 16 vCPUs (AMD EPYC).", "r²SCAN+SOC single point with band energies (52 atoms, 16 k-points, with a search for the band edges over many further k-points): 45 s on 16 vCPUs (AMD EPYC).", "Together these used 37 vCPU-minutes."]}}